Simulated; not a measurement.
{"formula": "Cu2Au4ZnIn", "space_group": "R-3m", "property": "electric field gradients and quadrupole couplings", "method": {"name": "r²SCAN", "program": "dft", "known_error": "In our tests on 74 crystals, 83 quadrupole couplings of various elements lay typically 10% from the measured ones, and within 25% four times in five, though small ones can be far off."}, "notes": ["Spin–orbit coupling is left out, which can move the gradients at and beside Au and In. In our tests it moved some heavy elements' by next to nothing, and Bi's in Bi₂Se₃ by over half."], "caution": "Some of these results are doubtful; see the notes after them.", "values": {"sites": null}, "structure": {"cell": {"a": 4.477, "c": 22.14}, "sites": [["Cu", "6c", 0, 0, 0.2485], ["Au", "6c", 0, 0, 0.1178], ["Au", "6c", 0, 0, 0.3699], ["Zn", "3a", 0, 0, 0], ["In", "3b", 0, 0, 0.5]], "relaxed_in": "r²SCAN", "starting_structure": "a calculated one from the Alexandria database"}, "ground_state": {"method": "r²SCAN", "program": "dft", "energy_above_hull_meV_per_atom": 33, "magnetic_order": "none"}, "notes_on_the_results": {"notes": ["The gradients are for atoms at rest. Vzz is the tensor's principal value of largest size, in 10²¹ V/m², and η its asymmetry. C_Q is the size of eQVzz/h, for ¹⁹⁷Au, which has spin 3/2 and Q = +547 mb (Stone, IAEA, INDC(NDS)-0833, 2021). A site's number counts its element's sites in the structure's order. None is given as a value, since a gradient at Au didn't settle.", "At Au1, Vzz = +2.77 along c (along its bonds to Cu and Zn) and η = 0, so ¹⁹⁷Au has C_Q = 36.7 MHz and its NQR line at 18.3 MHz. A coarser mesh of k-points changes it by 10%.", "The gradient at Au2 didn't settle, since its Vzz of about +0.55 changes by 0.27 on a coarser mesh of k-points.", "By Löwdin's projections, Au1's d orbitals hold 9.73 electrons, and dxy + dx²−y² − (dxz + dyz)/2 − dz² is −0.02, with z along the axis of Vzz. These counts move charge from anions to cations, so they compare only between sites with like neighbours, and to about 0.03 electron. A positive imbalance makes Vzz more positive, but uneven p orbitals, which aren't counted, often outweigh it.", "Vzz at other sites: Cu +0.42, Zn −0.81, In +1.03.", "At another element's site that isn't called unsure, a coarser mesh of k-points may change the gradient by up to a quarter, or by 0.04 × 10²¹ V/m² where it is small."]}, "run_times": {"this_property": ["r²SCAN single point with electric field gradients (8 atoms, 2,916 k-points, 800 eV cutoff): 39 s on 16 vCPUs (AMD EPYC).", "r²SCAN single point with electric field gradients (8 atoms, 1,372 k-points, 800 eV cutoff): 71 s on 4 vCPUs (AMD EPYC).", "r²SCAN single point (8 atoms, 864 k-points): 25 s on 4 vCPUs (AMD EPYC).", "Together these used 17 vCPU-minutes."]}}